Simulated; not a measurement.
{"formula": "Nb3Te4", "space_group": "P6_3/m", "property": "core-level shift in X-ray photoemission", "of": {"line": "Te 3d", "reference": "NiTe₂, in space group 164"}, "method": {"name": "r²SCAN without spin–orbit coupling, with a core electron lifted to the Fermi level on one atom in a supercell of 42 atoms, and the valence electrons relaxed (ΔSCF). Our own script subtracts the reference crystal's result", "program": "VASP 6.6.1", "known_error": "In our tests on 43 lines of metals it missed the measured shifts by 0.3 eV on average, and Pd's and Pt's in intermetallics were about 0.6 too high."}, "notes": ["The sites of Te are numbered as the structure lists them, and a value without a site is the mean over its atoms.", "A positive shift is a higher binding energy than the reference's. The initial-state part is from the level's depth in the ground state, and the screening part is positive where the hole is screened less well than in the reference. Satellites, vibrations and surfaces are left out.", "The level's depth is from the crystal's own cell, and the screening part from two runs of the supercell with the same settings, with the hole and without. There the hole's atom is a species of its own, and the others may have softer PAW files.", "The reference was calculated at its measured structure."], "caution": "The crystal's structure or ground state is in some doubt; see the notes after the results.", "values": {"binding_energy_from_the_fermi_level_eV": 572.61, "binding_energy_shift_eV": -0.01, "initial_state_part_eV": -0.53, "screening_part_eV": 0.53, "binding_energy_from_the_fermi_level_by_site_eV": {"Te1": 572.94, "Te2": 572.5}, "binding_energy_shift_by_site_eV": {"Te1": 0.32, "Te2": -0.12}, "initial_state_part_by_site_eV": {"Te1": -0.2, "Te2": -0.65}, "screening_part_by_site_eV": {"Te1": 0.52, "Te2": 0.53}, "counted_from": "the Fermi level", "reference_counted_from": "the Fermi level"}, "structure": {"cell": {"a": 10.734, "c": 3.649}, "sites": [["Nb", "6h", 0.4889, 0.1018, 0.25], ["Te", "2c", "1/3", "2/3", 0.25], ["Te", "6h", 0.337, 0.2723, 0.25]], "relaxed_in": "r²SCAN+rVV10", "starting_structure": "a measured one from the Crystallography Open Database"}, "ground_state": {"method": "r²SCAN+rVV10", "program": "our DFT code", "energy_above_hull_meV_per_atom": 0, "magnetic_order": "none"}, "notes_on_the_results": {"notes": ["The remaining notes are on the crystal's structure and ground state.", "Learned potentials relaxed some other structures of this formula and put them higher, and DFT didn't calculate them, so one may still be lower."]}, "run_times": {"this_property": ["VASP, r²SCAN ground state with its core levels, 2 runs: 87 s (3 atoms, 3,757 k-points) and 4.4 min (14 atoms, 350 k-points) on 16 vCPUs.", "VASP, r²SCAN ΔSCF core-level binding energy from a ground state and a core-hole run, 3 runs: from 3.9 min to 12 min (both of those: 42 atoms, 3×3×3 k-mesh) on 16 vCPUs, summing to 26 min.", "Together these used 8.4 vCPU-hours.", "Its runs, timed or not, include those on its reference."]}}